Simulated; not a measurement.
{"formula": "Cs2KGaP2", "space_group": "Ibam", "property": "refractive index and optical absorption", "method": {"name": "r²SCAN+rVV10 by independent particles, moved to HSE06's gap, without excitons, local fields, phonons or spin–orbit coupling", "program": "dft", "known_error": "In our tests on 54 crystals with direct gaps over 1.2 eV, it missed the refractive index measured below the gap by 3% on average, while Abbe numbers were about a quarter too high, and absorption near the edge was often only half the measured."}, "notes": ["The onsets share the error of HSE06's gap. In our tests on 150 semiconductors to which it gave 1 to 4 eV, HSE06 missed the measured gap by 0.3 eV on average, and was up to about 1 eV too narrow in ionic ones.", "The remaining notes are on the crystal's structure and ground state.", "The gap in r²SCAN+rVV10 is typically 20 to 30% too narrow, by our tests."], "caution": "Some of these results are doubtful; see the notes after them.", "structure": {"cell": {"a": 7.425, "b": 15.434, "c": 6.613}, "sites": [["Cs", "8j", 0.2425, 0.3249, 0], ["K", "4a", 0, 0, 0.25], ["Ga", "4b", 0.5, 0, 0.25], ["P", "8j", 0.1762, 0.5824, 0]], "relaxed_in": "r²SCAN+rVV10", "starting_structure": "a calculated one from the Alexandria database"}, "values": {"refractive_index_at_long_wavelengths": 2.53, "electronic_permittivity": 6.39, "refractive_index_at_589_nm": 3.05, "refractive_index_at_589_nm_by_polarisation": {"along a": 3.14, "along b": 2.91, "along c": 3.09}, "birefringence_at_long_wavelengths": 0.123, "birefringence_at_589_nm": 0.222, "abbe_number": null, "onset_of_direct_absorption_at_1_per_μm_eV": 2.06, "onset_above_band_gap_eV": 0.25, "onset_of_direct_absorption_at_10_per_μm_eV": 2.51, "direct_absorption_at_589_nm_per_μm": 1.9, "efficiency_of_an_ideal_solar_cell_0.5_μm_thick_by_direct_absorption_percent": 18.6}, "ground_state": {"method": "r²SCAN+rVV10", "program": "dft", "energy_above_hull_meV_per_atom": 5, "magnetic_order": "none"}, "notes_on_the_results": {"notes": ["Every transition is moved up by 0.40 eV, which makes the least direct gap 1.87 eV, as in HSE06. The band gap in HSE06 is 1.81 eV, and without phonons nothing is absorbed between the two.", "The transition across r²SCAN+rVV10's least direct gap, at Γ, is forbidden or nearly so: its Kane energy 2|p|²/m is under 0.01 eV. The first transition at that point whose mean Kane energy is 1 eV or more lies 0.16 eV higher.", "Some polarisation reaches 1 per μm at 2.02 eV, and at 2.14 eV all of them do, a spread of 0.11 eV. By axis, it is first reached at 2.02 eV along a, 2.14 eV along b and 2.08 eV along c.", "Up to 9 eV, the mean ε₂, smoothed by 0.1 eV, has a peak of 11 at 4.7 eV.", "Light of 589 nm lies above the direct gap, so the index there is the real part of a complex one, which we haven't tested and which can change fast with the wavelength. The mean index rises by 0.3874 from 656 to 486 nm, for an Abbe number of 5.3, which doesn't count, since the crystal absorbs at or near those wavelengths.", "Sunlight (AM1.5G) offers 19.3 mA/cm² above the band gap of 1.81 eV, of which a film 500 nm thick on a mirror, with no reflection at its front, absorbs 13.5 by direct transitions. With only the radiative loss of a perfect absorber with that gap, a film's efficiency would be 18.6%."]}, "run_times": {"this_property": ["HSE06 single point with band energies (12 atoms, 48 k-points, bands at 7 k-points): 15 s on 16 vCPUs (AMD EPYC).", "r²SCAN+rVV10 single point with independent-particle optics (12 atoms, 48 k-points, 116 bands, k·p interpolation between the k-points): 73 s on 4 vCPUs (Intel Xeon).", "r²SCAN+rVV10 single point with independent-particle optics (12 atoms, 48 k-points, 1 k-point for the optics, 20 empty bands): 42 s on 4 vCPUs (Intel Xeon).", "Together these used 12 vCPU-minutes."]}}